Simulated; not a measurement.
{"formula": "MgIn2SnAs4", "space_group": "I-42m", "property": "electronic permittivity and Born charges", "method": {"name": "HSE06 perturbation theory, with the ions held, on the structure from r²SCAN+rVV10", "program": "dft", "known_error": "In our tests of HSE06 on 19 crystals without moments, the electronic permittivity was typically 2% from the measured one, and at worst 35% too low."}, "notes": ["The structure's stability wasn't tested in HSE06.", "The values leave out spin–orbit coupling."], "caution": "Some of these results are doubtful; see the notes after them.", "structure": {"cell": {"a": 6.076, "c": 12.018}, "sites": [["Mg", "2a", 0, 0, 0], ["In", "4d", 0, 0.5, 0.25], ["Sn", "2b", 0, 0, 0.5], ["As", "8i", 0.2493, 0.2493, 0.1229]], "relaxed_in": "r²SCAN+rVV10", "starting_structure": "a calculated one, made by putting other elements into a structure from the Materials Project or the Crystallography Open Database and relaxing it with the learned potential PET-OMat"}, "values": {"electronic_permittivity": null, "refractive_index": null, "principal_refractive_indices": null, "birefringence": null, "reflectance_below_the_gap": null, "electronic_polarisability_Å3_per_formula_unit": null, "electronic_permittivity_tensor": null, "born_charges_e": null}, "ground_state": {"method": "r²SCAN+rVV10", "program": "dft", "energy_above_hull_meV_per_atom": 0, "magnetic_order": "none"}, "notes_on_the_results": {"notes": ["The numbers that follow are only as calculated, and are too unsure to count as results. The response to a field didn't converge with the k-points of our usual mesh, and no finer one was run.", "Electronic permittivity ε∞, with the ions held: 9.49 in the plane of a and b and 9.83 along c, with a mean of 9.60. Well below the gap and above the vibrations, the mean gives a refractive index of 3.099, and the birefringence is 0.055, with the higher index for a field along c.", "Born charges in e, as means over directions: Mg +1.83 (principal values +1.62, +1.93 and +1.93), In +2.59, Sn +2.40 (principal values +2.21, +2.21 and +2.78), As −2.35.", "Where the gap without exact exchange is narrow or closed, as it is here, HSE06's electronic permittivity can be far off.", "The remaining notes are on the crystal's structure and ground state.", "At its size, the gap in r²SCAN+rVV10 is typically 20 to 40% too narrow, by our tests, and can be under half the real one."]}, "run_times": {"this_property": ["HSE06 single point (8 atoms, 36 k-points): 48 s on 16 vCPUs (Intel Xeon).", "HSE06 DFPT permittivity and Born charges with their ground state (8 atoms, 36 k-points): 14 min on 16 vCPUs (AMD EPYC).", "Together these used 4.0 vCPU-hours."]}}